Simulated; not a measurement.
{"material": "amorphous SiO₂/largely crystalline HfO₂ with an oxide layer of 75% Ca and 25% Li", "family": "dipole layers between amorphous silica and largely crystalline hafnia", "design": {"dopant": "Ca", "codopant": "Li", "share": 25}, "added_cations_1e14_per_cm2": {"Ca": 5.44, "Li": 1.81}, "method": "Learned potentials made this structure. NEP89 quenched the two films, and PET-MAD relaxed them, and then, with every mass set to 25 u, melted the middle of the stack at 5000 K, held it at 3200 K for 4.5 ps, cooled it to 1400 K in 9 ps and then to 100 K, and relaxed it. r²SCAN at 500 eV (PAW, Γ point, dipole correction) then relaxed it for up to 12 steps, towards 0.12 eV/Å. Atoms tagged 0 stayed where the potentials put them, and those tagged 2 moved as one body. The undoped stacks' and crystalline oxides' values were calculated beforehand in the DFT code, with the same PAW files. A threshold shift is the vacuum step of a blank, which is the same stack with a layer of HfO₂, less this stack's.", "check_against_measurements": "This method missed its check: for six elements, differences between mean shifts were 0.32 V off, where 0.25 was allowed and predicting no change gives 0.44. That supports a large change's direction, and not its size. The other quantities are unchecked. No measured shift was compared for Ca. No measured shift was compared for Li.", "limits": "There is no silicon channel, gate metal or fixed charge, and the layer was put at the interface by hand. The potentials have no explicit long-range electrostatics. PET-MAD's energies favour large dipoles more than r²SCAN's do, so it probably exaggerates differences between layers. The slab's free faces can set its gap. The melt's height is fixed by an assumed volume for each oxide, which the added thickness mostly repeats.", "note": "This is one small glass. Its step scatters from glass to glass by 0.6 to 1.2 V, depending on the layer, so only the mean of many is a prediction. A state's shares are as the DFT code divides it among the atoms, and another division would give other shares.", "zero_of_the_shifts": "The blank only adds HfO₂ to HfO₂, which should shift nothing, yet its vacuum step lies 0.26 ± 0.05 V from that of the stack with no layer, for an unknown cause. So the zero of these shifts is unsure by about that much, and those from the blank were mostly more negative than the measured ones.", "threshold_shift_of_all_cells_V": {"mean": -0.834, "standard_error": 0.082, "cells": 124, "mean_from_the_stack_with_no_layer": -0.563}, "r2SCAN": {"vacuum_step_hafnia_less_silica_eV": -0.424, "slab_gap_eV": 4.292, "highest_filled_state_shares": {"O": 0.95, "Si": 0.0, "Hf": 0.04, "Ca": 0.0, "Li": 0.0}, "lowest_empty_state_shares": {"O": 0.62, "Si": 0.19, "Hf": 0.13, "Ca": 0.06, "Li": 0.01}, "threshold_shift_V": -0.552, "largest_force_left_eV_per_angstrom": 0.112, "dopants": {"Ca": {"effective_coordination_number": 4.99, "oxygen_bond_angstrom": 2.363, "share_of_its_oxygens_on_Si": 0.48, "share_of_its_oxygens_on_Hf": 0.72}, "Li": {"effective_coordination_number": 3.43, "oxygen_bond_angstrom": 2.01, "share_of_its_oxygens_on_Si": 0.29, "share_of_its_oxygens_on_Hf": 0.86}}, "Si_O_Si_bridges": 42, "oxygens_on_one_Si": 12, "O_O_bonds": 0}, "structure_from_the_learned_potentials": {"cell_angstrom": [10.5, 10.5, 28.0], "elements": "O O O O O O Si O Si Si Si O O O O O Si Si Si O O O O O O Si Si Si O O O Si O O O O Si O O O O Si O O O O Si Si O O Si Si O O Si O O O O O Si Si Si Si O O O Si O O O Si O O Hf O O Hf O Hf O O O Hf O Hf O O O O Hf O Hf Hf Hf Hf O O O O O O Hf O O O Hf O Hf O O O O Hf O O Hf Hf O O O Hf O O Hf O Hf O O O Hf Hf O O O Hf Hf O O O O Hf O O O Ca Li Ca O Ca O Ca Li O O Ca Ca O O", "tags": "101110011011010001010010011000100001011110010000100011110011111001010101211122122221221112212111211211222111121122221212211221122111221221112221111111111111111", "positions_angstrom": [[7.73, 2.808, 9.658], [5.072, 6.774, 6.352], [6.197, 7.687, 10.871], [7.993, 4.779, 11.485], [0.141, 8.899, 12.415], [7.881, 7.636, 6.015], [1.552, 8.604, 6.358], [8.504, 7.085, 10.183], [3.024, 5.828, 9.479], [4.148, 9.952, 6.19], [7.93, 10.365, 15.673], [3.866, 7.122, 9.946], [2.979, 3.093, 6.26], [9.327, 2.974, 16.646], [3.766, 5.393, 8.082], [9.77, 1.144, 8.447], [4.413, 2.364, 6.491], [10.292, 2.16, 13.288], [8.202, 1.289, 8.851], [3.201, 4.638, 10.595], [1.189, 4.68, 7.841], [5.832, 3.13, 6.183], [4.926, 0.525, 12.555], [2.469, 7.542, 7.222], [9.342, 5.638, 5.294], [10.218, 7.545, 13.245], [3.762, 10.369, 11.676], [9.357, 4.074, 5.741], [6.7, 7.83, 8.207], [0.802, 9.751, 7.221], [1.483, 6.371, 9.561], [0.252, 5.694, 8.702], [4.373, 0.968, 5.643], [9.897, 6.681, 7.702], [2.63, 5.498, 5.759], [6.637, 5.425, 9.382], [3.447, 0.871, 8.644], [7.402, 10.286, 14.133], [2.196, 0.036, 12.11], [5.69, 3.688, 11.145], [10.167, 6.35, 12.07], [7.42, 2.819, 6.463], [1.883, 1.278, 8.461], [3.683, 3.612, 12.942], [0.444, 3.66, 5.653], [4.423, 2.023, 8.079], [1.805, 4.212, 6.385], [0.62, 0.262, 8.46], [7.709, 0.274, 9.953], [3.784, 10.035, 7.783], [9.432, 7.019, 6.162], [6.34, 7.835, 6.629], [4.043, 1.366, 15.741], [9.88, 4.942, 9.807], [6.993, 7.03, 9.583], [0.742, 6.896, 14.294], [8.34, 2.939, 5.055], [7.462, 1.465, 7.396], [4.021, 8.723, 11.974], [3.834, 0.435, 10.155], [4.371, 4.419, 11.75], [9.139, 5.798, 10.971], [4.663, 7.416, 11.303], [3.541, 6.37, 6.807], [8.438, 3.956, 7.139], [8.645, 2.336, 13.676], [2.795, 9.296, 5.485], [7.046, 4.116, 10.303], [5.598, 9.187, 6.065], [9.472, 0.171, 16.119], [0.24, 7.899, 5.618], [0.665, 10.237, 11.613], [7.756, 3.144, 20.927], [1.676, 7.881, 17.65], [8.5, 6.624, 18.819], [7.674, 8.921, 16.444], [7.755, 10.145, 20.928], [3.917, 1.39, 21.424], [0.644, 10.038, 9.973], [1.252, 6.639, 22.519], [7.8, 1.392, 22.884], [10.284, 6.641, 21.125], [10.283, 3.141, 21.127], [5.173, 1.722, 17.339], [2.547, 4.89, 22.895], [1.252, 3.139, 22.52], [9.086, 8.46, 19.228], [6.631, 6.608, 18.478], [4.213, 3.649, 17.059], [7.799, 4.891, 22.882], [6.507, 3.138, 22.514], [8.368, 5.062, 14.978], [9.169, 4.89, 21.412], [8.662, 2.984, 18.572], [2.434, 3.331, 18.415], [3.224, 9.378, 17.566], [0.106, 1.389, 22.94], [9.165, 4.802, 19.289], [3.661, 8.681, 15.733], [5.36, 1.388, 22.945], [5.101, 10.255, 17.741], [5.796, 3.227, 14.888], [1.253, 10.138, 22.52], [0.105, 4.891, 22.941], [2.506, 6.643, 20.938], [3.883, 4.886, 19.313], [3.765, 3.313, 15.022], [6.01, 5.749, 16.052], [0.514, 1.577, 16.507], [10.282, 10.139, 21.129], [4.021, 6.514, 17.349], [1.896, 3.114, 16.303], [5.03, 10.139, 21.132], [6.506, 6.638, 22.513], [2.547, 1.393, 22.897], [5.359, 8.388, 22.945], [4.372, 6.82, 15.381], [9.17, 1.39, 21.412], [0.711, 2.299, 18.52], [2.504, 3.144, 20.937], [7.757, 6.643, 20.927], [5.442, 5.111, 17.929], [0.609, 1.515, 14.52], [2.547, 8.392, 22.894], [3.919, 8.389, 21.423], [1.556, 0.03, 17.41], [7.652, 6.912, 15.457], [5.359, 4.889, 22.945], [7.799, 8.391, 22.882], [6.74, 3.371, 17.92], [2.61, 6.612, 18.823], [7.744, 3.234, 15.214], [0.105, 8.388, 22.942], [5.03, 3.139, 21.132], [9.193, 6.712, 16.931], [6.506, 10.138, 22.514], [9.17, 8.389, 21.412], [7.052, 1.106, 16.376], [3.814, 1.806, 18.917], [3.664, 8.384, 19.293], [5.031, 6.638, 21.131], [3.917, 4.889, 21.424], [2.504, 10.145, 20.938], [8.756, 1.206, 19.252], [4.574, 6.033, 12.221], [1.708, 5.232, 12.866], [1.232, 0.543, 19.395], [0.435, 5.288, 16.091], [5.979, 7.716, 14.432], [7.222, 9.871, 18.751], [10.225, 1.011, 12.064], [7.227, 1.069, 12.022], [7.223, 8.572, 13.217], [3.155, 5.323, 14.859], [8.734, 7.709, 13.885], [10.256, 8.82, 17.172], [5.08, 10.115, 14.633], [0.408, 3.578, 12.946], [1.429, 5.108, 18.215]]}, "structure_after_r2SCAN": {"cell_angstrom": [10.5, 10.5, 28.0], "elements": "O O O O O O Si O Si Si Si O O O O O Si Si Si O O O O O O Si Si Si O O O Si O O O O Si O O O O Si O O O O Si Si O O Si Si O O Si O O O O O Si Si Si Si O O O Si O O O Si O O Hf O O Hf O Hf O O O Hf O Hf O O O O Hf O Hf Hf Hf Hf O O O O O O Hf O O O Hf O Hf O O O O Hf O O Hf Hf O O O Hf O O Hf O Hf O O O Hf Hf O O O Hf Hf O O O O Hf O O O Ca Li Ca O Ca O Ca Li O O Ca Ca O O", "tags": "101110011011010001010010011000100001011110010000100011110011111001010101211122122221221112212111211211222111121122221212211221122111221221112221111111111111111", "positions_angstrom": [[7.735, 2.801, 9.646], [5.072, 6.774, 6.352], [6.215, 7.665, 10.847], [7.969, 4.795, 11.45], [0.1, 8.954, 12.312], [7.881, 7.636, 6.015], [1.552, 8.604, 6.358], [8.524, 7.066, 10.155], [3.008, 5.89, 9.442], [4.148, 9.952, 6.19], [8.092, 10.388, 15.241], [3.866, 7.168, 9.91], [2.979, 3.093, 6.26], [9.448, 3.003, 16.292], [3.766, 5.393, 8.082], [9.77, 1.144, 8.447], [4.413, 2.364, 6.491], [10.259, 2.298, 12.961], [8.202, 1.289, 8.851], [3.174, 4.691, 10.528], [1.189, 4.68, 7.841], [5.832, 3.13, 6.183], [4.891, 0.605, 12.502], [2.469, 7.542, 7.222], [9.342, 5.638, 5.294], [10.23, 7.585, 13.109], [3.744, 10.401, 11.658], [9.357, 4.074, 5.741], [6.7, 7.83, 8.207], [0.802, 9.751, 7.221], [1.466, 6.411, 9.539], [0.252, 5.694, 8.702], [4.373, 0.968, 5.643], [9.897, 6.681, 7.702], [2.63, 5.498, 5.759], [6.665, 5.424, 9.312], [3.447, 0.871, 8.644], [7.484, 10.28, 13.744], [2.177, 0.044, 12.054], [5.675, 3.725, 11.043], [10.222, 6.386, 11.949], [7.42, 2.819, 6.463], [1.883, 1.278, 8.461], [3.636, 3.556, 12.737], [0.444, 3.66, 5.653], [4.423, 2.023, 8.079], [1.805, 4.212, 6.385], [0.62, 0.262, 8.46], [7.682, 0.248, 9.904], [3.784, 10.035, 7.783], [9.432, 7.019, 6.162], [6.34, 7.835, 6.629], [3.912, 1.278, 15.511], [9.867, 4.91, 9.759], [7.02, 7.019, 9.562], [0.83, 7.029, 14.124], [8.34, 2.939, 5.055], [7.462, 1.465, 7.396], [4.045, 8.755, 11.942], [3.845, 0.44, 10.134], [4.357, 4.44, 11.644], [9.156, 5.764, 10.94], [4.672, 7.45, 11.267], [3.541, 6.37, 6.807], [8.438, 3.956, 7.139], [8.649, 2.382, 13.456], [2.795, 9.296, 5.485], [7.058, 4.128, 10.253], [5.598, 9.187, 6.065], [9.655, 0.224, 15.525], [0.24, 7.899, 5.618], [0.658, 10.259, 11.526], [7.895, 3.278, 20.426], [1.812, 7.924, 17.185], [8.709, 6.766, 18.297], [7.852, 8.983, 16.063], [7.894, 10.279, 20.427], [4.056, 1.524, 20.924], [0.669, 9.978, 9.908], [1.391, 6.773, 22.019], [7.939, 1.526, 22.384], [10.423, 6.775, 20.625], [10.422, 3.275, 20.627], [5.276, 1.741, 16.889], [2.686, 5.024, 22.395], [1.391, 3.273, 22.019], [9.249, 8.593, 18.729], [6.961, 6.62, 17.464], [4.273, 3.658, 16.715], [7.938, 5.026, 22.382], [6.646, 3.273, 22.013], [8.322, 5.06, 14.784], [9.308, 5.024, 20.911], [8.765, 3.114, 18.18], [2.555, 3.363, 18.136], [3.301, 9.496, 17.095], [0.245, 1.524, 22.44], [9.309, 4.944, 18.807], [3.651, 8.704, 15.29], [5.499, 1.523, 22.445], [5.246, 10.267, 17.208], [5.755, 2.942, 14.715], [1.392, 10.273, 22.02], [0.244, 5.025, 22.441], [2.645, 6.777, 20.438], [4.09, 5.02, 18.846], [3.67, 3.23, 14.767], [5.852, 5.579, 15.394], [0.586, 1.654, 16.154], [10.421, 10.273, 20.628], [4.163, 6.607, 16.867], [1.971, 3.17, 16.034], [5.169, 10.274, 20.632], [6.645, 6.772, 22.013], [2.686, 1.527, 22.396], [5.498, 8.522, 22.444], [4.297, 6.826, 14.875], [9.309, 1.524, 20.912], [0.851, 2.309, 18.174], [2.644, 3.278, 20.436], [7.896, 6.778, 20.426], [5.527, 5.15, 17.352], [0.769, 1.88, 14.153], [2.686, 8.526, 22.393], [4.058, 8.523, 20.922], [1.577, 0.052, 16.988], [7.585, 6.872, 15.267], [5.498, 5.023, 22.444], [7.938, 8.525, 22.381], [6.907, 3.455, 17.333], [2.773, 6.713, 18.359], [7.714, 3.236, 15.019], [0.244, 8.522, 22.441], [5.17, 3.274, 20.632], [9.46, 6.767, 16.487], [6.646, 10.272, 22.014], [9.309, 8.524, 20.911], [7.235, 1.094, 16.026], [4.015, 1.838, 18.554], [3.801, 8.498, 18.799], [5.17, 6.773, 20.63], [4.056, 5.023, 20.923], [2.644, 10.28, 20.437], [8.901, 1.316, 18.771], [4.554, 6.051, 12.182], [1.656, 5.21, 12.604], [1.176, 0.46, 18.963], [0.666, 5.347, 15.821], [6.007, 7.774, 14.165], [7.445, 10.035, 18.232], [10.213, 1.043, 11.859], [7.166, 1.129, 11.909], [7.296, 8.526, 12.916], [3.002, 5.276, 14.583], [8.74, 7.667, 13.708], [10.472, 8.798, 16.422], [5.245, 10.07, 14.473], [0.218, 3.687, 12.36], [1.597, 5.149, 17.909]]}, "run_times": ["melt and quench of 2 cells with the learned potential PET-MAD, 64 runs (159 atoms): 1,928 to 5,851 s each on 4 vCPUs (AMD EPYC, Intel Xeon).", "r²SCAN relaxation, 124 runs (159 atoms): 124 to 1,254 s each on 16 vCPUs (AMD EPYC, Intel Xeon).", "HSE06 single point, 4 runs (159 atoms): 362 to 1,818 s each on 16 vCPUs (AMD EPYC, Intel Xeon)."]}